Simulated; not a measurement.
{"formula": "Ca4Sb2O", "space_group": "I4/mmm", "property": "infrared spectrum", "method": {"name": "r²SCAN+rVV10, from the harmonic vibrations at Γ and the Born charges, with the response to a field in r²SCAN", "program": "dft", "known_error": "In our tests of r²SCAN on 200 measured infrared and Raman lines of 41 crystals, half of the frequencies were within 1.6% and nine in ten within 7%, soft ones worst, but no intensity was compared with a measurement."}, "notes": ["By symmetry, the optical modes are 2A1g + 2Eg, seen in Raman spectra alone; 3A2u + 4Eu, seen in infrared spectra alone; and B2u, seen in neither.", "The lines are at their harmonic, transverse frequencies. Stability away from Γ wasn't calculated. Only some are described one by one, mostly the strongest. Intensities are areas, averaged over directions and for a mole of the formula as it's written. A relative one has the largest as 100, and is null where symmetry forbids the line. Brackets give the direction of the field that is absorbed. Only the main shares of the kinetic energy are given. A line with no motion named may still stretch bonds.", "The values leave out spin–orbit coupling.", "The remaining notes are on the crystal's structure and ground state.", "The gap in r²SCAN+rVV10 is typically 20 to 30% too narrow, by our tests.", "With spin–orbit coupling a gap in r²SCAN+rVV10 is usually too narrow, so it needn't be nearer the real one than the gap without."], "values": {"infrared_active_lines": 7, "strongest_line_cm-1": 353, "its_intensity_km_per_mol": 1583, "total_intensity_km_per_mol": 3832, "highest_polar_longitudinal_frequency_cm-1": 399, "lines": [{"frequency_cm-1": 84, "symmetry": "Eg", "relative_intensity": null, "raman_active": true, "kinetic_energy": "Sb 87%"}, {"frequency_cm-1": 86, "symmetry": "A2u (∥ c)", "relative_intensity": 34, "raman_active": false, "kinetic_energy": "Ca 52%, O 47%", "motion": "stretches Ca–O"}, {"frequency_cm-1": 136, "symmetry": "Eu (⊥ c)", "relative_intensity": 54, "raman_active": false, "kinetic_energy": "Ca 60%, Sb 38%"}, {"frequency_cm-1": 165, "symmetry": "A2u (∥ c)", "relative_intensity": 15, "raman_active": false, "kinetic_energy": "Ca 49%, Sb 41%"}, {"frequency_cm-1": 251, "symmetry": "Eu (⊥ c)", "relative_intensity": 20, "raman_active": false, "kinetic_energy": "Ca 92%"}, {"frequency_cm-1": 307, "symmetry": "A2u (∥ c)", "relative_intensity": 18, "raman_active": false, "kinetic_energy": "Ca 61%, O 39%"}, {"frequency_cm-1": 353, "symmetry": "Eu (⊥ c)", "relative_intensity": 100, "raman_active": false, "kinetic_energy": "O 84%, Ca 16%", "motion": "stretches Ca–O"}], "all_absorbing_lines_cm-1": [86, 136, 150, 165, 251, 307, 353], "their_relative_intensities": [34, 54, 0, 15, 20, 18, 100]}, "structure": {"cell": {"a": 4.669, "c": 16.207}, "sites": [["Ca", "4c", 0, 0.5, 0], ["Ca", "4e", 0, 0, 0.1651], ["Sb", "4e", 0, 0, 0.3607], ["O", "2a", 0, 0, 0]], "relaxed_in": "r²SCAN+rVV10", "starting_structure": "a measured one from the Crystallography Open Database"}, "ground_state": {"method": "r²SCAN+rVV10", "program": "dft", "energy_above_hull_meV_per_atom": 0, "magnetic_order": "none"}, "notes_on_the_results": {"notes": ["The Born charges, as means over directions and each element's atoms, are 2.29 for Ca, −2.99 for Sb and −3.18 for O."]}, "run_times": {"this_property": ["r²SCAN+rVV10 finite-difference Γ-point phonons with their ground state (7 atoms, 100 k-points): 6.3 min on 16 vCPUs (AMD EPYC).", "r²SCAN DFPT permittivity and Born charges with their ground state (7 atoms, 100 k-points, 240-point k-mesh for the field's response in a reduced basis): 3.4 min on 4 vCPUs (AMD EPYC).", "Together these used 1.9 vCPU-hours."]}}